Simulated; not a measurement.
{"material": "amorphous Ta₅₀Ti₃₀Bi₂₀ oxide", "nominal_atomic_percent": {"Bi": 6.35, "O": 68.25, "Ta": 15.87, "Ti": 9.52}, "how_its_cells_were_made": "The learned potential PET-MAD-S 1.6 cooled 6 melts of about 99 atoms (starting temperature 4100 to 4400 K) at 90 to 96 K/ps, with its pressure corrected to DFT's, to 45% of their starting temperature, and then to 300 K in a few ps. VASP, in r²SCAN+rVV10 without spin, then relaxed each glass's atoms and volume at 0 K. Springs kept the hot anions from pairing. So fast a quench leaves more disorder than a real glass has, and the composition may really crystallise or unmix.", "cell": "Number 6 of 6. One cell's values scatter about the glass's.", "atoms_in_the_cell": {"Bi": 7, "O": 68, "Ta": 15, "Ti": 10}, "structure": {"method": "A learned potential's quench, last relaxed in r²SCAN+rVV10 by our DFT code.", "cubic_cell_side_angstrom": 11.223, "positions_angstrom": {"Bi": [[1.16, 7.79, 8.41], [0.44, 6.82, 4.95], [10.52, 0.03, 6.73], [10.51, 3.67, 10.95], [6.17, 8.02, 9.2], [8.05, 5.42, 2.8], [6.08, 2.21, 4.67]], "O": [[8.85, 1.39, 6.77], [1.16, 2.42, 4.29], [5.28, 5.83, 6.21], [8.6, 4.04, 7.65], [3.92, 3.75, 10.75], [6.37, 0.3, 5.55], [11.05, 4.43, 1.66], [6.17, 9.05, 7.04], [10.01, 8.96, 10.77], [10.18, 0.29, 4.15], [8.86, 5.12, 10.33], [3.42, 9.07, 2.26], [9.81, 6.92, 0.96], [4.23, 1.37, 10.43], [4.83, 10.01, 11.19], [2.45, 10.2, 7.13], [6.73, 6.01, 8.35], [2.85, 4.38, 5.97], [2.19, 10.73, 10.13], [8.52, 9.53, 5.93], [6.95, 3.68, 2.78], [6.04, 6.14, 2.47], [7.24, 5.27, 4.77], [6.52, 3.24, 6.58], [0.91, 7.15, 2.03], [10.8, 6.67, 9.26], [3.41, 1.89, 8.06], [1.45, 8.53, 4.6], [4.3, 4.43, 8.15], [1.62, 6.51, 6.67], [3.93, 2.12, 4.63], [5.09, 6.06, 10.31], [7.27, 10.16, 9.8], [1.61, 5.21, 11.14], [1.68, 5.23, 3.78], [2.55, 6.02, 8.87], [2.01, 10.91, 3.89], [5.01, 2.54, 1.73], [3.56, 5.78, 1.4], [4.55, 10.46, 8.6], [10.89, 8.22, 6.76], [10.07, 9.24, 2.62], [6.61, 1.15, 0.11], [0.08, 0.8, 1.86], [1.53, 2.2, 11.19], [7.85, 1.3, 2.73], [1.07, 9.68, 0.86], [8.38, 7.98, 8.79], [8.88, 2.88, 0.75], [8.61, 6.62, 6.49], [8.6, 1.33, 9.41], [9.7, 10.13, 8.35], [3.87, 7.73, 7.48], [2.89, 0.39, 1.24], [3.73, 7.3, 4.33], [6.04, 1.37, 8.53], [7.36, 7.04, 10.83], [6.44, 7.93, 4.5], [7.54, 10.03, 3.49], [10.77, 0.52, 10.42], [4.44, 9.73, 5.19], [0.79, 0.93, 8.02], [8.8, 10.86, 0.83], [4.52, 4.58, 3.74], [2.73, 3.5, 2.16], [6.56, 3.56, 9.34], [2.94, 7.86, 10.83], [6.49, 4.36, 0.59]], "Ta": [[5.74, 0.05, 10.07], [9.3, 7.09, 10.36], [5.32, 6.46, 4.35], [6.7, 9.71, 5.3], [7.34, 5.19, 6.75], [3.05, 9.52, 0.48], [4.95, 4.5, 1.84], [3.28, 2.15, 0.73], [4.67, 2.86, 9.08], [8.94, 10.92, 2.73], [9.17, 10.76, 10.14], [2.72, 3.49, 4.31], [1.46, 5.37, 1.81], [7.78, 2.3, 7.99], [3.46, 5.78, 7.13]], "Ti": [[10.9, 8.44, 1.32], [2.97, 9.29, 4.04], [6.89, 5.2, 10.25], [7.29, 2.37, 1.34], [4.18, 9.48, 7.07], [9.13, 8.28, 7.13], [0.96, 0.39, 0.25], [3.3, 5.98, 10.62], [2.41, 0.32, 8.4], [0.66, 0.79, 3.57]]}}, "density": {"method": "The volume that VASP's r²SCAN+rVV10 gave after the learned potential's quench.", "known_error": "It was 4% from the measured density (root mean square) in 45 oxide glasses and dense films.", "g_per_cm3": 6.75}, "thermal_conductivity": {"method": "Calculated by the harmonic theory of Allen and Feldman, in r²SCAN+rVV10 without spin, by our plane-wave PAW DFT code. That relaxed the cell's atoms again at its volume, to 0.003 eV/Å, and found its force constants by perturbation theory, at 500 eV and Γ. They were interpolated to 4×4×4 wavevectors, with the long-ranged forces of the Born charges. A mode's diffusivity sums its couplings to the others by the heat flux, and we gave that sum's delta function a Gaussian's standard deviation of 1.1 meV, which is four spacings of the lower half of the modes. The modes have Bose–Einstein statistics, and the structure is frozen at every temperature. Anharmonicity, the long free paths of sound waves, any electrons' heat and a film's interfaces are left out.", "known_error": "It usually reads low, and it failed its check on films. For about 55 bulk oxide glasses at room temperature, it gave a median 0.8 of the measured value, and 0.65 to 1.1 for eight in ten. About a quarter of those were measured as diffusivities, which we multiplied by our own heat capacities. For 19 oxide and nitride films the median was 0.8 too, but that range was 0.5 to 1.6, and it predicted the changes between one laboratory's films no better than assuming none. In–Zn and In–Ga–Zn oxides read 0.45 to 0.75, and no oxide of Hf or Zr could be checked. Other temperatures are nearly unchecked, and the cold values can be much lower still, as Si₃N₄'s was at 100 K.", "cautions": ["Some of these results are doubtful; see the notes after them."], "at_300_k_w_per_m_k": 0.656, "along_x_y_and_z_at_300_k_w_per_m_k": [0.624, 0.712, 0.632], "by_temperature_w_per_m_k": {"100 K": 0.323, "150 K": 0.445, "200 K": 0.537, "250 K": 0.606, "300 K": 0.656, "400 K": 0.722, "500 K": 0.76, "600 K": 0.783}, "notes_on_the_results": {"cautions": ["In this cell, some interpolated modes away from Γ are imaginary, and are left out."]}}, "dielectric_response": {"method": "Perturbation theory in r²SCAN+rVV10 by our DFT code, on a shifted 2×2×2 mesh, with the ions' part from the harmonic modes at Γ. One soft mode can dominate that part in a cell.", "known_error": "These weren't themselves checked against measurements. In 356 oxide cells both constants were a median 2% above those of a method in VASP, whose static constant erred by about 25% against measured oxides. That one was 1.6 to 1.8 times too high for five of nine films with much La or Zr, and only 0.4 to 0.6 of the four highest measured constants, those of Nb₂O₅, SrTa₂O₆, LaLuO₃ and a bismuth borate.", "electronic_dielectric_constant": 4.7, "static_dielectric_constant": 27.4, "mean_born_charges_e": {"Bi": 4.28, "O": -2.62, "Ta": 6.48, "Ti": 5.11}}, "run_times": ["r²SCAN+rVV10 relaxation, perturbation theory with a field and Allen–Feldman sums in our DFT code (100 atoms): 677 s on 16 vCPUs (AMD EPYC)."]}